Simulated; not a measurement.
{"formula": "UNbB4", "space_group": "P6/mmm", "property": "relaxed structure and formation energy", "method": {"name": "r²SCAN", "program": "dft", "known_error": "On compounds of Pa to Cm in our tests, with or without rVV10, it missed over 50 measured formation enthalpies by 0.07 to 0.08 eV per atom and 147 volumes by 2.2% on average. Its competing phases and elements may have used any of our builds. Put on one zero, their energies agreed within 0.13 meV per atom in nine of ten, but about one magnetic run in fifty ended in another state."}, "notes": ["A learned potential took the relaxation's first steps, and DFT finished it. No distortion of lower symmetry was looked for, except any that an order of spins or orbitals brings, so the crystal may be unstable against one.", "The values with spin–orbit coupling rest on a further run, with no atom moved and the spins started along c. All the others leave it out. With Pa to Cm we haven't tested the coupling's effect on the formation energy against measurement, and it can differ much between functionals and between programs.", "The hull is built from a list of measured and predicted phases of these elements, in the same method. Most of those were relaxed by a learned potential and then loosely by DFT, which in a few left the potential's cell as it was.", "In our tests the cohesive energies of 22 transition metals missed by 0.4 eV per atom on average, and a compound carries its elements' errors in proportion.", "In our tests the cohesive energies of Th to Cm missed by up to 1 eV per atom.", "The states at the Fermi level are averaged over about 0.1 eV.", "Our list of phases has no other structure of this formula, so none was compared.", "A partly filled 5f shell has several states in r²SCAN, and a calculation can end in one that is up to 0.1 eV per atom above the lowest, with another gap and another ranking of the magnetic orders. In our tests, r²SCAN's volumes for metals with moments on uranium ran from 4% too small to 7% too large.", "The moments on uranium are the spins alone, without the orbital moment, which opposes the spin and is usually as large or larger. The real moments on uranium, and their order, may be quite different, and in many such metals they vanish.", "Uranium has no stable isotope, so this crystal is radioactive.", "DFT can miss strong correlation in the 5f bands of uranium, so the real states at the Fermi level may be quite different.", "r²SCAN can give a metal moments that are too large, or that the real one lacks, and can choose the wrong order."], "caution": "Some of these results are doubtful; see the notes after them.", "values": {"formation_energy_eV_per_atom": -0.781, "energy_above_hull_meV_per_atom": 0, "cohesive_energy_eV_per_atom": 6.89, "band_gap_eV": 0.0, "states_at_fermi_level_per_eV_per_atom": 0.37, "unenhanced_sommerfeld_coefficient_mJ_per_K2_per_mol_of_atoms": 0.88, "density_g_per_cm3": 10.18, "volume_Å3_per_atom": 10.17, "magnetic_order": "antiferromagnetic", "kind_of_order_is_decided_in_this_method": false, "net_moment_μB_per_formula_unit": 0.0, "formation_energy_with_spin_orbit_eV_per_atom": -0.796, "band_gap_with_spin_orbit_eV": 0.0, "states_at_fermi_level_with_spin_orbit_per_eV_per_atom": 0.35, "dimensions_of_bonding": 3, "is_polar": false, "nearest_neighbours_Å": {"B–B": 1.78, "Nb–B": 2.45, "U–B": 2.69}, "neighbours": {"U": "12 B at 2.69 Å, 6 U at 3.09 Å and 2 Nb at 3.69 Å", "Nb": "12 B at 2.45 Å, 6 Nb at 3.09 Å and 2 U at 3.69 Å", "B": "3 B at 1.78 Å, 3 Nb at 2.45 Å and 3 U at 2.69 Å"}, "lowest_mixture_of_other_formulas": [{"formula": "UNb2B6", "space_group": "P6/mmm", "share_of_atoms": 0.75, "formation_energy_eV_per_atom": -0.779, "structure_is_from": "our own calculations"}, {"formula": "UB2", "space_group": "P6/mmm", "share_of_atoms": 0.25, "formation_energy_eV_per_atom": -0.597, "structure_is_from": "the Materials Project"}], "energy_above_that_mixture_meV_per_atom": -47}, "structure": {"cell": {"a": 3.088, "c": 7.389}, "sites": [["U", "1a", 0, 0, 0], ["Nb", "1b", 0, 0, 0.5], ["B", "4h", "1/3", "2/3", 0.2727]], "relaxed_in": "r²SCAN", "before_relaxation": {"source": "a calculated one, made by putting other elements into a structure from the Materials Project or the Crystallography Open Database and relaxing it with the learned potential PET-OMat", "space_group": "P6/mmm", "cell": {"a": 3.067, "c": 7.433}, "sites": [["U", "1a", 0, 0, 0], ["Nb", "1b", 0, 0, 0.5], ["B", "4h", "1/3", "2/3", 0.27]]}}, "notes_on_the_results": {"notes": ["The formation energy is relative to α-U, bcc Nb and α-rhombohedral B.", "The relaxed crystal is itself among the listed phases, one built by analogy with a form of ZrNbB₄.", "The magnetic order is undecided, since the lowest states are too close to rank with confidence."]}, "run_times": {"relaxation_and_ground_state": ["The learned potential PET-OMat, first guess at the structure, which DFT may not use (6 atoms): 11 s on 4 vCPUs (AMD EPYC).", "r²SCAN single point, 9 runs: from 6 s (6 atoms, 192 k-points, spin-polarised) to 18 s (12 atoms, 360 k-points, spin-polarised, light settings) on 4 vCPUs (Intel Xeon), summing to 95 s.", "r²SCAN single point, 6 runs (spin-polarised): from 6 s to 15 s (both of those: 24 atoms, 180 k-points, light settings) on 16 vCPUs, summing to 62 s.", "r²SCAN relaxation (6 atoms, 720 k-points, spin-polarised, 6 steps): 41 s on 4 vCPUs (Intel Xeon).", "r²SCAN single point with band energies (12 atoms, 1,024 k-points, bands at 164 k-points, spin-polarised): 12 s on 16 vCPUs (Intel Xeon).", "r²SCAN single point with density of states (12 atoms, 200 k-points, 1,600-point k-mesh for the density of states, spin-polarised): 12 s on 16 vCPUs (Intel Xeon).", "r²SCAN+SOC single point with density of states (12 atoms, 200 k-points, 1,600-point k-mesh for the density of states): 31 s on 16 vCPUs (Intel Xeon).", "Together these used 41 vCPU-minutes."]}}